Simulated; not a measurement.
{"formula": "C26H30N8NiS4", "space_group": "P-1", "property": "Bader charges", "method": {"name": "r²SCAN+rVV10, with Bader's analysis of the density", "program": "our DFT code", "known_error": "In our tests on over 100 crystals, our DFT code's and VASP's mean charges of an element differed by 0.01 e in the median, and by about 0.3 e at most, in perchlorates, where our DFT code's match a calculation with all the electrons."}, "notes": ["Sites are numbered by element in the order of the structure's list, and are given only where an element's atoms differ by 0.05 e or more.", "A Bader charge is not an oxidation state: in a salt it's usually smaller, and in an alloy it also counts how the atoms share the space.", "Our own script averages the atoms' charges, and gives any maximum of the density on a bond between two like atoms of a non-metal or metalloid to those atoms."], "caution": "The crystal's structure or ground state is in some doubt; see the notes after the results.", "values": {"mean_charges_e": {"Ni": 0.53, "C": 0.32, "N": -1.29, "H": 0.07, "S": -0.16}, "charges_of_unlike_sites_e": {"C1": -0.04, "C2": 0.92, "C3": 0.33, "C4": -0.02, "C5": -0.04, "C6": 0.91, "C7": 0.0, "C8": 0.34, "C9": 0.34, "C10": 0.56, "C11": 0.44, "C12": 0.45, "C13": 0.01, "N1": -1.26, "N2": -1.28, "N3": -1.27, "N4": -1.35, "H1": 0.04, "H2": 0.03, "H3": 0.06, "H4": 0.06, "H5": 0.02, "H6": 0.04, "H7": 0.1, "H8": 0.06, "H9": 0.04, "H10": 0.13, "H11": 0.05, "H12": 0.16, "H13": 0.06, "H14": 0.1, "H15": 0.05}, "mean_basin_volumes_Å3": {"Ni": 14.1, "C": 9.8, "N": 16.4, "H": 6.2, "S": 26.2}}, "structure": {"cell": {"a": 8.375, "b": 8.624, "c": 10.785, "alpha": 105.57, "beta": 99.63, "gamma": 104.9}, "sites": [["Ni", "1a", 0, 0, 0], ["C", "2i", 0.116, 0.3026, 0.2608], ["C", "2i", 0.1291, 0.4595, 0.3521], ["C", "2i", 0.116, 0.3525, 0.8373], ["C", "2i", 0.1913, 1.0041, 0.6169], ["C", "2i", 0.2196, 0.2078, 0.2842], ["C", "2i", 0.3451, 0.2562, 0.404], ["C", "2i", 0.3207, 0.5889, 0.0833], ["C", "2i", 0.2949, 0.5184, 0.7218], ["C", "2i", 0.3742, 1.0105, 0.6656], ["C", "2i", 0.3558, 0.604, 0.9621], ["C", "2i", 0.4245, 0.1322, 0.9063], ["C", "2i", 0.4102, 0.7131, 0.2014], ["C", "2i", 0.5089, 0.2511, 1.0275], ["N", "2i", 0.136, 0.5907, 0.4224], ["N", "2i", 0.2647, 0.4895, 0.844], ["N", "2i", 0.4495, 0.2894, 0.5011], ["N", "2i", 0.4643, 0.1481, 0.7928], ["H", "2i", 0.0257, 0.4028, 0.8843], ["H", "2i", 0.1182, 0.9879, 0.6901], ["H", "2i", 0.0519, 0.2803, 0.7338], ["H", "2i", 0.1311, 0.8954, 0.5263], ["H", "2i", 0.1877, 0.1196, 0.595], ["H", "2i", 0.1522, 0.2677, 0.8876], ["H", "2i", 0.2214, 0.481, 0.0848], ["H", "2i", 0.2072, 0.4137, 0.6373], ["H", "2i", 0.271, 0.635, 0.7145], ["H", "2i", 0.322, 1.0192, 0.8957], ["H", "2i", 0.3795, 0.8915, 0.6804], ["H", "2i", 0.386, 0.7068, 0.2957], ["H", "2i", 0.4478, 0.0326, 0.5943], ["H", "2i", 0.4698, 0.229, 0.1135], ["H", "2i", 0.4253, 0.5256, 0.7155], ["S", "2i", 0.0388, 0.7704, 0.889], ["S", "2i", 0.196, 0.0166, 0.1653]], "relaxed_in": "r²SCAN+rVV10", "starting_structure": "a measured one from the Crystallography Open Database"}, "ground_state": {"method": "r²SCAN+rVV10", "program": "our DFT code", "energy_above_hull_meV_per_atom": 224, "magnetic_order": "none"}, "notes_on_the_results": {"notes": ["The remaining notes are on the crystal's structure and ground state.", "The crystal's relaxation moved far from the starting structure.", "Its volume ends 8% smaller and its cell's b ends 8% shorter than in the measured structure from which it began. The calculation leaves out thermal and zero-point expansion.", "In our tests on crystals of molecules, so narrow a gap in r²SCAN+rVV10 was typically 40 to 50% narrower than HSE06's."]}, "run_times": {"this_property": ["Our DFT code, r²SCAN+rVV10 single point with Bader charges (69 atoms, 72 k-points): 39 s on 16 vCPUs (AMD EPYC)."]}}